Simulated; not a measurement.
{"series": "recombinative desorption, as the strain changes (reaction: Cl* + H* → HCl(g); crystal: Si₀.₇₅Ge₀.₂₅; face: (001)-2×1; cover of the other sites: none; at neighbouring atoms of two dimers in one row (Si–Cl and Si–H))", "what_changes": "the strain", "about": "These values are gathered from the members' own records, and the series may have further members that aren't given here. A pair of members is compared in the methods that have both. The methods disagree on it if two put it in opposite orders, each by more than any stated margin, and it's otherwise too close to tell if one is within that margin. Signs are counted likewise. A percentage is null where the mean size is within the margin. Agreement between methods doesn't show that they're right.", "quantities": [{"quantity": "the largest rise on the whole way from the reactants to the products, any desorption included, in eV", "methods_and_checks": ["Plane-wave PAW DFT on slabs in the DFT code, with no zero-point terms. A learned potential proposed the structures, r²SCAN+rVV10 converged them, and any other method is a single point on those. This sort of step missed our check against measurements. Against 6 measured barriers to the desorption of H₂ from Si, Ge and diamond, and of HCl and HBr from Ge, with zero-point terms added and the lowest of our mechanisms for each, r²SCAN+rVV10 was off by 0.33 eV on average (15% of their mean size), and too high in 4. On the same structures the error was 0.34 eV (15%) in HSE06-D3(BJ), 0.43 eV (19%) in rev-vdW-DF2, 0.49 eV (21%) in RPBE. Of 8 differences over 0.3 eV between those cases, r²SCAN+rVV10 had the right sign in 8, and was off by 0.63 eV (39%) on average. Most of the references rest on desorption peaks with an assumed prefactor, and are uncertain by about 15%. The largest misses, on diamond, are each for one mechanism. RPBE has no dispersion term, so can put a state that dispersion binds, as it does a large adsorbed molecule, far too high. The methods' agreement is therefore also counted without it."], "members": [{"member": "that of growth on Si", "note": "Its own record lists a doubt.", "r²SCAN+rVV10": 2.65, "HSE06-D3(BJ)": 2.54, "rev-vdW-DF2": 2.4, "RPBE": 2.08}, {"member": "none", "note": "No saddle was found.", "r²SCAN+rVV10": 2.68, "HSE06-D3(BJ)": 2.56, "rev-vdW-DF2": 2.43, "RPBE": 2.09}], "agreement": {"margin": 0.03, "all methods but RPBE": {"on_each_member's_sign": {"agree": 2, "disagree": 0}, "on_each_pair's_order": {"agree": 0, "disagree": 0, "too_close_to_tell": 1}}, "all methods": {"on_each_member's_sign": {"agree": 2, "disagree": 0}, "on_each_pair's_order": {"agree": 0, "disagree": 0, "too_close_to_tell": 1}}, "HSE06-D3(BJ) against r²SCAN+rVV10": {"on_each_member's_sign": {"agree": 2, "disagree": 0}, "on_each_pair's_order": {"agree": 0, "disagree": 0, "too_close_to_tell": 1}, "mean_difference": -0.115, "mean_absolute_difference_as_percent_of_the_mean_size": 4.3, "mean_absolute_difference_in_changes_between_members_as_percent_of_their_mean_size": 33.3}, "rev-vdW-DF2 against r²SCAN+rVV10": {"on_each_member's_sign": {"agree": 2, "disagree": 0}, "on_each_pair's_order": {"agree": 0, "disagree": 0, "too_close_to_tell": 1}, "mean_difference": -0.25, "mean_absolute_difference_as_percent_of_the_mean_size": 9.4, "mean_absolute_difference_in_changes_between_members_as_percent_of_their_mean_size": 0.0}, "RPBE against r²SCAN+rVV10": {"on_each_member's_sign": {"agree": 2, "disagree": 0}, "on_each_pair's_order": {"agree": 0, "disagree": 0, "too_close_to_tell": 1}, "mean_difference": -0.58, "mean_absolute_difference_as_percent_of_the_mean_size": 21.8, "mean_absolute_difference_in_changes_between_members_as_percent_of_their_mean_size": 66.7}}}, {"quantity": "the reaction energy, in eV", "methods_and_checks": ["Plane-wave PAW DFT on slabs in the DFT code, with no zero-point terms. A learned potential proposed the structures, r²SCAN+rVV10 converged them, and any other method is a single point on those. This sort of step missed our check against measurements. Against 6 measured barriers to the desorption of H₂ from Si, Ge and diamond, and of HCl and HBr from Ge, with zero-point terms added and the lowest of our mechanisms for each, r²SCAN+rVV10 was off by 0.33 eV on average (15% of their mean size), and too high in 4. On the same structures the error was 0.34 eV (15%) in HSE06-D3(BJ), 0.43 eV (19%) in rev-vdW-DF2, 0.49 eV (21%) in RPBE. Of 8 differences over 0.3 eV between those cases, r²SCAN+rVV10 had the right sign in 8, and was off by 0.63 eV (39%) on average. Most of the references rest on desorption peaks with an assumed prefactor, and are uncertain by about 15%. The largest misses, on diamond, are each for one mechanism. RPBE has no dispersion term, so can put a state that dispersion binds, as it does a large adsorbed molecule, far too high. The methods' agreement is therefore also counted without it."], "members": [{"member": "that of growth on Si", "note": "Its own record lists a doubt.", "r²SCAN+rVV10": 2.65, "HSE06-D3(BJ)": 2.54, "rev-vdW-DF2": 2.4, "RPBE": 2.04}, {"member": "none", "r²SCAN+rVV10": 2.68, "HSE06-D3(BJ)": 2.56, "rev-vdW-DF2": 2.43, "RPBE": 2.09}], "agreement": {"margin": 0.03, "all methods but RPBE": {"on_each_member's_sign": {"agree": 2, "disagree": 0}, "on_each_pair's_order": {"agree": 0, "disagree": 0, "too_close_to_tell": 1}}, "all methods": {"on_each_member's_sign": {"agree": 2, "disagree": 0}, "on_each_pair's_order": {"agree": 0, "disagree": 0, "too_close_to_tell": 1}}, "HSE06-D3(BJ) against r²SCAN+rVV10": {"on_each_member's_sign": {"agree": 2, "disagree": 0}, "on_each_pair's_order": {"agree": 0, "disagree": 0, "too_close_to_tell": 1}, "mean_difference": -0.115, "mean_absolute_difference_as_percent_of_the_mean_size": 4.3, "mean_absolute_difference_in_changes_between_members_as_percent_of_their_mean_size": 33.3}, "rev-vdW-DF2 against r²SCAN+rVV10": {"on_each_member's_sign": {"agree": 2, "disagree": 0}, "on_each_pair's_order": {"agree": 0, "disagree": 0, "too_close_to_tell": 1}, "mean_difference": -0.25, "mean_absolute_difference_as_percent_of_the_mean_size": 9.4, "mean_absolute_difference_in_changes_between_members_as_percent_of_their_mean_size": 0.0}, "RPBE against r²SCAN+rVV10": {"on_each_member's_sign": {"agree": 2, "disagree": 0}, "on_each_pair's_order": {"agree": 0, "disagree": 0, "too_close_to_tell": 1}, "mean_difference": -0.6, "mean_absolute_difference_as_percent_of_the_mean_size": 22.5, "mean_absolute_difference_in_changes_between_members_as_percent_of_their_mean_size": 66.7}}}]}